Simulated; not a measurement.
{"formula": "MnSb2F12", "space_group": "P-1", "property": "electric field gradients and quadrupole couplings", "method": {"name": "r²SCAN+U+rVV10 (U = 1.7 eV on Mn)", "program": "dft", "known_error": "In our tests on 74 crystals, none a known magnet or with a U, 83 quadrupole couplings lay typically 10% from the measured ones, but small ones can be far off, and in four salts with nearly degenerate d orbitals Fe's Mössbauer splittings were mostly 1.6 to 3 times too large."}, "notes": ["The gradients are for atoms at rest. Vzz is the tensor's principal value of largest size. A coupling is the size of eQVzz/h, for the isotope's tabulated quadrupole moment Q (Stone, IAEA, INDC(NDS)-0833, 2021). A site's number counts its element's sites in the structure's order.", "Spin–orbit coupling is left out, which can move the gradients at and beside Sb. In our tests it moved some heavy elements' by next to nothing, and Bi's in Bi₂Se₃ by over half.", "The gradients are those of the magnetic state, whose order, uneven filling of the orbitals or slight distortion can give a site a gradient or an asymmetry that the structure's symmetry forbids. Where it makes a site's atoms differ, the largest is given. An NQR line leaves out the hyperfine field of that order, which would split it.", "The remaining notes are on the crystal's structure and ground state.", "In our tests on five chlorides and bromides, the gap in r²SCAN with a U was up to 1.5 eV too narrow. We have tested no fluoride, whose gap may be several eV too narrow.", "r²SCAN+U+rVV10 can choose the wrong magnetic order, or give one to a crystal that really has none."], "structure": {"cell": {"a": 4.988, "b": 5.497, "c": 8.547, "alpha": 74.42, "beta": 89.86, "gamma": 63.13}, "sites": [["Mn", "1a", 0, 0, 0], ["Sb", "2i", 0.2569, 0.5153, 0.7292], ["F", "2i", 0.0337, 0.2583, 0.4536], ["F", "2i", -0.0037, 0.7292, 0.8657], ["F", "2i", 0.0652, 0.2728, 0.7939], ["F", "2i", 0.4473, 0.7431, 0.7125], ["F", "2i", 0.4737, 0.7334, 0.0646], ["F", "2i", 0.4651, 0.7369, 0.3706]], "relaxed_in": "r²SCAN+U+rVV10 (U = 1.7 eV on Mn)", "starting_structure": "a measured one from the Crystallography Open Database"}, "values": {"sites": {"Mn": {"Vzz_1e21_V_per_m2": -1.08, "asymmetry": 0.38, "isotope": "55Mn", "quadrupole_coupling_size_MHz": 8.6, "highest_NQR_line_MHz": 2.51}, "Sb": {"Vzz_1e21_V_per_m2": 4.77, "asymmetry": 0.22, "Vzz_axis": "at 60° to its shortest bond (to F)", "isotope": "121Sb", "quadrupole_coupling_size_MHz": 62.7, "highest_NQR_line_MHz": 18.6}, "F1": {"Vzz_1e21_V_per_m2": 18.1, "asymmetry": 0.02}, "F2": {"Vzz_1e21_V_per_m2": 15.2, "asymmetry": 0.16}, "F3": {"Vzz_1e21_V_per_m2": 15.9, "asymmetry": 0.13}, "F4": {"Vzz_1e21_V_per_m2": 17.1, "asymmetry": 0.02}, "F5": {"Vzz_1e21_V_per_m2": 14.3, "asymmetry": 0.2}, "F6": {"Vzz_1e21_V_per_m2": 17.2, "asymmetry": 0.02}}}, "ground_state": {"method": "r²SCAN+U+rVV10", "program": "dft", "energy_above_hull_meV_per_atom": 0, "magnetic_order": "antiferromagnetic"}, "notes_on_the_results": {"notes": ["By Löwdin's projections, Sb's p orbital along the axis of Vzz holds 0.48 electrons, and the two across it 0.49 each on average. These counts move charge from anions to cations, so they compare only between sites with like neighbours, and to about 0.03 electron. So small an imbalance says little about the gradient.", "The remaining notes are on the crystal's structure and ground state.", "Its volume ends 7% smaller than in the measured structure from which it began. The calculation leaves out thermal and zero-point expansion."]}, "run_times": {"this_property": ["r²SCAN+U+rVV10 single point with electric field gradients (30 atoms, 120 k-points, spin-polarised): 39 s on 16 vCPUs (AMD EPYC).", "r²SCAN+U+rVV10 single point (30 atoms, 120 k-points, spin-polarised): 48 s on 16 vCPUs (AMD EPYC).", "Together these used 23 vCPU-minutes."]}}